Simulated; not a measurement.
{"formula": "MgZn2(AsO4)2", "space_group": "P2_1/c", "property": "point defect", "of": {"defect": "N on O's site", "site": ["O", "4e", 0.2132, 0.5668, 0.1357]}, "method": {"name": "DD-RSH-CAM supercell at one k-point, with the atoms held where r²SCAN left them after a search in PBEsol, and corrected for its size", "program": "VASP 6.6.1, with our DFT code for the band gap and the permittivities, and pydefect 0.10.1 for the correction", "known_error": "Four deep acceptors' levels were 0.4 to 1.2 eV deeper than measured."}, "notes": ["Only the nearest neighbours are listed, so longer bonds may be left out.", "In our tests on nine oxides of Zn, Cd or main-group metals, DD-RSH-CAM's gap was always wider than the measured one, by 0.7 eV on average. So this gap may be too wide, and levels may lie nearer one edge or both than is given.", "The remaining notes are on the crystal's structure and ground state.", "The gap in r²SCAN is typically 20 to 30% too narrow, by our tests."], "caution": "Some of these results are doubtful; see the notes after them.", "structure": {"cell": {"a": 5.296, "b": 8.401, "c": 8.871, "beta": 119.76}, "sites": [["Mg", "2a", 0, 0, 0], ["Zn", "4e", 0.0175, 0.1388, 0.6127], ["As", "4e", 0.3536, 0.6939, 0.3062], ["O", "4e", 0.1762, 0.6278, 0.7436], ["O", "4e", 0.2132, 0.5668, 0.1357], ["O", "4e", 0.2753, 0.6365, 0.4595], ["O", "4e", 0.2847, 0.1982, 0.1155]], "relaxed_in": "r²SCAN", "starting_structure": "a calculated one from the Materials Project"}, "values": {"host_band_gap_eV": 7.4, "stable_charges": null, "transition_levels": [{"charges": "+1/0", "above_valence_band_eV": null, "below_conduction_band_eV": null}, {"charges": "0/-1", "above_valence_band_eV": 4.72, "below_conduction_band_eV": 2.67}]}, "ground_state": {"method": "r²SCAN", "program": "our DFT code", "energy_above_hull_meV_per_atom": 0, "magnetic_order": "none"}, "notes_on_the_results": {"notes": ["Charges from +1 to −1 were calculated, in a supercell of 78 atoms whose images lie 9.9 Å apart. There, at one mean-value k-point, away from Γ, VASP relaxed eleven defect structures with PBEsol, and then, with r²SCAN, the best at each charge that the defect held. A relaxation stops, often at its first step in the second functional, once it is predicted to gain under 4 meV more in the first or 8 meV in the second, and that gain is counted. One that runs out of steps may have up to 50 meV left. The size correction (after Kumagai and Oba) uses a static permittivity of 6.4 to 8.3 by axis. Of three sites it is on the one that is lowest at a charge of −1, by 0.22 and 0.53 eV in PBEsol. Its other charges were started only there, and on another site its levels may differ. Of the four sites that O has, only three were calculated.", "VASP then ran DD-RSH-CAM on three of the defect's structures and on the perfect cell, with the atoms held. Those are the states that were stable in r²SCAN or might become so, and the hybrid hasn't tested any other charge. The valence-band top is the perfect cell's highest level, moved by r²SCAN's step from its k-point to the true top, and the gap of 7.4 eV is DD-RSH-CAM's by our DFT code. DD-RSH-CAM's share of exact exchange falls from 100% at short range to 34% at long range, which is the inverse of the crystal's electronic permittivity, and is half way between at 0.4 Å.", "The study in r²SCAN has these doubts. At a charge of +1, but for the move of the valence-band top to HSE06's, holes are bound hardly more deeply than in the perfect crystal, if at all, and may lie on the host. So that charge isn't counted. Whether a charge more positive than 0 is stable isn't known, since that turns on an energy that this method can't give. The hybrid ran only on its structures, so a level beside a charge of +1 isn't settled here either.", "As the Fermi level rises through the gap, the defect's charge seems to go from +1 to 0, then −1. (+1/0) isn't settled, and came out 0.09 eV above the valence-band top and 7.31 eV below the conduction-band bottom. (0/−1) lies 4.72 eV above the valence-band top and 2.67 eV below the conduction-band bottom.", "Counting from the valence-band top, the study from r²SCAN's energies, in HSE06's gap of 4.9 eV, has (+1/0) at 0.25 eV; (0/−1) at 2.80 eV. That puts (+1/0) 4.64 eV and (0/−1) 2.09 eV below HSE06's conduction-band bottom. Not all of that study's levels are settled.", "At a charge of −1, it has 1 As at 1.70 Å and 2 Zn at 1.91 Å, where O had 1 As at 1.69 Å and 2 Zn at 1.97 to 2.01 Å. At a charge of 0, with one unpaired electron and 88% of the atoms' spin on one N, it has 1 As at 1.78 Å and 2 Zn at 1.97 Å, where O had 1 As at 1.69 Å and 2 Zn at 1.97 to 2.01 Å. At a charge of +1, it has 1 As at 1.78 Å and 2 Zn at 1.98 Å, where O had 1 As at 1.69 Å and 2 Zn at 1.97 to 2.01 Å.", "At a charge of +1, DD-RSH-CAM leaves a force of 3.8 eV/Å, net of any in the perfect cell, on an atom, so that state might gain up to some tenths of an eV by relaxing."]}, "run_times": {"this_property": ["Our DFT code, r²SCAN DFPT permittivity and Born charges with their ground state (26 atoms, 36 k-points, further k-points of its own for the field's response): 51 s on 4 vCPUs (AMD EPYC).", "Our DFT code, RPA@r²SCAN dielectric matrix at one q-point with its ground state (26 atoms, 2 k-points, 1,429 empty bands, 150 eV screening cutoff): 22 s on 16 vCPUs (AMD EPYC).", "Our DFT code, DD-RSH-CAM single point (26 atoms, 20 k-points): 50 s on 16 vCPUs (AMD EPYC).", "Our DFT code, DD-RSH-CAM's screened stand-in single point with band energies (26 atoms, 20 k-points, bands at 4 k-points): 99 s on 16 vCPUs (AMD EPYC).", "Our DFT code, r²SCAN single point (26 atoms, 36 k-points): 28 s on 4 vCPUs (Intel Xeon).", "Our DFT code, HSE06 single point with band energies (26 atoms, 20 k-points, bands at 4 k-points): 2.4 min on 16 vCPUs (Intel Xeon).", "Our DFT code, r²SCAN single point with band energies (26 atoms, 60 k-points, bands at 4 k-points): 6 s on 16 vCPUs (AMD EPYC).", "Our DFT code, r²SCAN DFPT Γ-point phonons, permittivity and Born charges with their ground state (26 atoms, 36 k-points, further k-points of its own for the field's response): 1.9 min on 16 vCPUs (Intel Xeon).", "pydefect, finite-size charge corrections, 12 runs: 2 to 4 s each on 4 vCPUs (AMD EPYC), summing to 30 s.", "Its runs, timed or not, include those on the perfect crystal, and the semilocal search for the defect's structures."]}}